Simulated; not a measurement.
{"formula": "KAgO", "space_group": "I4/mmm", "property": "point defect", "of": {"defect": "K vacancy"}, "method": {"name": "r²SCAN supercell at one k-point, searched from several starting structures in PBEsol, corrected for its size, and set against HSE06's band edges", "program": "VASP 6.6.1, with our DFT code for the band edges and the permittivity, and pydefect 0.10.1 for the correction", "known_error": "This sort of defect wasn't checked systematically, but donors' levels deeper than 0.1 eV were 0.4 eV from measured ones on average, and anion vacancies' 0.6 eV, and localised holes were up to 0.8 eV too deep; formation energies were 0.5 eV off for Schottky and Frenkel pairs, nearly all in halides, and a like calculation of neutral oxygen vacancies was 0.8 eV off."}, "notes": ["Charges from +1 to −1 were calculated, in a supercell of 48 atoms whose images lie 10.9 Å apart. There, at one mean-value k-point, away from Γ, VASP relaxed eight defect structures with PBEsol, and then, with r²SCAN, the best at each charge that the defect held. A relaxation stops, often at its first step in the second functional, once it is predicted to gain under 4 meV more in the first or 8 meV in the second, and that gain is counted. One that runs out of steps may have up to 50 meV left. The size correction (after Kumagai and Oba) uses a static permittivity of 5.0 to 6.3 by axis.", "The remaining notes are on the crystal's structure and ground state.", "r²SCAN puts Cu's and Ag's filled d levels too high, so such a compound's gap is typically 0.8 to 1.5 eV too narrow, and can close."], "caution": "Some of these results are doubtful; see the notes after them.", "values": {"host_band_gap_eV": 2.94, "stable_charges": [0, -1], "further_charges_may_be_stable": true, "transition_levels": [{"charges": "0/-1", "above_valence_band_eV": 0.84, "below_conduction_band_eV": 2.1}], "formation_energy_with_fermi_level_at_valence_band_top_eV": {"0": 2.07, "-1": 2.91}, "formation_energy_with_fermi_level_in_mid_gap_eV": 1.44, "growth_for_these_energies": {"favours_the_defect": "most", "chemical_potentials_from_elements_at_0_K_eV": {"K": -1.56}, "in_equilibrium_with": ["elemental Ag", "O₂ gas at 1000 K and 1 bar"]}, "opposite_growth": {"chemical_potentials_from_elements_at_0_K_eV": {"K": -1.11}, "in_equilibrium_with": ["elemental Ag", "solid K₃AgO₂ from the Materials Project"], "adds_to_formation_energy_eV": 0.45}, "unpaired_electrons": {"0": 1, "-1": 0}}, "structure": {"cell": {"a": 9.837, "c": 5.447}, "sites": [["K", "8i", 0.3213, 0, 0], ["Ag", "8h", 0.3513, 0.3513, 0], ["O", "8j", 0.2049, 0.5, 0]], "relaxed_in": "r²SCAN", "starting_structure": "a measured one from the Crystallography Open Database"}, "ground_state": {"method": "r²SCAN", "program": "our DFT code", "energy_above_hull_meV_per_atom": 0, "magnetic_order": "none"}, "notes_on_the_results": {"notes": ["Aligned by the mean electrostatic potential, HSE06's valence-band top lies 0.75 eV below r²SCAN's, and its conduction-band bottom 0.31 eV above r²SCAN's, whose gap is 1.88 eV with the supercell's settings. Unless it is said below, a deep level stays put while those edges move, so its depth changes by that edge's shift.", "At the level (0/−1) the hole is localised on and around one O (one with 2 Ag and 3 K neighbours), though it is at the point of spreading. Its energy is taken from the orbital that it empties, in the distorted cell with that orbital filled, since r²SCAN would spread it out, and moves with the valence-band top from r²SCAN to HSE06. In our tests holes that spread this far over their neighbours came out 0.2 to 0.3 eV too deep in a cell of the usual size. It isn't known whether the defect can turn positive, since no starting structure put a second hole into the first one's distortion.", "At a charge of −1, its 4 nearest O (at first 2.67 to 2.74 Å away) move about 0.15 Å outwards. At a charge of 0 the defect has the localised hole. 29% of its orbital is on one O, with 26% in all on two Ag and 23% in all on two more O nearby. The first O's 2 bonds to Ag, of 2.03 Å, shorten by 0.03 Å, and its 3 bonds to K, of 2.64 Å, lengthen by between 0.04 and 0.13 Å.", "The following capture's numbers are only for information, and aren't settled, since the carrier is loosely trapped, and in GaN such a one's emission came out 0.8 eV too low. At a charge of 0 the defect can capture an electron from the conduction-band bottom, which frees 2.10 eV. The atoms then move, by 1.6 amu^½ Å in mass-weighted distance, and give 0.37 eV to phonons, so the emission peaks at 1.73 eV. Of that relaxation, 0.18 eV is the correction for the cell's size, mostly for the ions' polarisation beyond it. The motion and its forces are only those within the cell. By the forces that set off that motion, the phonons' mean energy is 51 meV, and so the Huang–Rhys factor is 7.4. That makes the band 0.32 eV wide at half its height in the cold, and 0.37 eV at 300 K. The two states' parabolas cross 2.0 eV up, which is the classical barrier to capture without light. Any error in HSE06's gap passes into these energies.", "O₂ is taken as no richer than at 1000 K and 1 bar, and all else is at 0 K. With the Fermi level less than 0.03 eV below the conduction-band bottom its energy is below zero, so it would form until it had pushed the Fermi level back.", "HSE06 often makes so wide a gap too narrow, by a few tenths of an eV or, in the widest, by over 2 eV, so levels may lie further from one edge or both than is given, and one just inside the true gap may be missed. The edges' error also passes into the formation energies of charged states, and of those with a shallow or localised carrier."]}, "run_times": {"this_property": ["Our DFT code, r²SCAN single point (12 atoms, 45 k-points): 5 s on 4 vCPUs (Intel Xeon).", "Our DFT code, HSE06 single point with band energies (12 atoms, 45 k-points, bands at 2 k-points): 47 s on 16 vCPUs (Intel Xeon).", "Our DFT code, r²SCAN single point with band energies (12 atoms, 81 k-points, bands at 4 k-points): 7 s on 4 vCPUs (Intel Xeon).", "Our DFT code, r²SCAN DFPT Γ-point phonons, permittivity and Born charges with their ground state (12 atoms, 81 k-points, further k-points of its own for the field's response): 36 s on 16 vCPUs (AMD EPYC).", "pydefect, finite-size charge corrections, 12 runs: 2 to 3 s each on 4 vCPUs, summing to 28 s.", "Its runs, timed or not, include those on the perfect crystal, and any on an element, but not those behind its hull of competing phases."]}}